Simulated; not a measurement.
{"formula": "SnTe3O8", "space_group": "Ia-3", "property": "point defect", "of": {"defect": "Sb on Te's site"}, "method": {"name": "DD-RSH-CAM supercell at one k-point, with the atoms held where r²SCAN left them after a search in PBEsol, and corrected for its size", "program": "VASP 6.6.1, with our DFT code for the band gap and the permittivities, and pydefect 0.10.1 for the correction", "known_error": "Seventeen donors' levels were 0.19 eV from measured ones on average, but the six deeper than 0.1 eV were 0.4 off and the worst 1.7."}, "notes": ["Charges from +1 to −1 were calculated, in a supercell of 48 atoms whose images lie 9.7 Å apart. There, at one mean-value k-point, away from Γ, VASP relaxed eight defect structures with PBEsol, and then, with r²SCAN, the best at each charge that the defect held. A relaxation stops, often at its first step in the second functional, once it is predicted to gain under 4 meV more in the first or 8 meV in the second, and that gain is counted. One that runs out of steps may have up to 50 meV left. The size correction (after Kumagai and Oba) uses a static permittivity of 64.", "VASP then ran DD-RSH-CAM on four of the defect's structures and on the perfect cell, with the atoms held. Those are the states that were stable in r²SCAN or might become so, and the hybrid hasn't tested any other charge. The valence-band top is the perfect cell's highest level, moved by r²SCAN's step from its k-point to the true top, and the gap of 5.8 eV is DD-RSH-CAM's by our DFT code. These values leave out spin–orbit coupling, which narrows the ground state's gap by 0.05 eV. DD-RSH-CAM's share of exact exchange falls from 100% at short range to 24% at long range, which is the inverse of the crystal's electronic permittivity, and is half way between at 0.4 Å.", "Only the nearest neighbours are listed, so longer bonds may be left out.", "In our tests on nine oxides of Zn, Cd or main-group metals, DD-RSH-CAM's gap was always wider than the measured one, by 0.7 eV on average. So this gap may be too wide, and levels may lie nearer one edge or both than is given.", "The remaining notes are on the crystal's structure and ground state.", "The gap in r²SCAN is typically 20 to 30% too narrow, by our tests."], "caution": "Some of these results are doubtful; see the notes after them.", "structure": {"cell": {"a": 11.256}, "sites": [["Sn", "8a", 0, 0, 0], ["Te", "24d", 0.2024, 0, 0.25], ["O", "16c", 0.1662, 0.1662, 0.1662], ["O", "48e", 0.0674, 0.1391, 0.5966]], "relaxed_in": "r²SCAN", "starting_structure": "a measured one from the Crystallography Open Database"}, "values": {"host_band_gap_eV": 5.81, "stable_charges": [1, 0, -1], "transition_levels": [{"charges": "+1/0", "above_valence_band_eV": 1.95, "below_conduction_band_eV": 3.86}, {"charges": "0/-1", "above_valence_band_eV": 2.26, "below_conduction_band_eV": 3.55}]}, "ground_state": {"method": "r²SCAN", "program": "our DFT code", "energy_above_hull_meV_per_atom": 0, "magnetic_order": "none"}, "notes_on_the_results": {"notes": ["As the Fermi level rises through the gap, the defect's charge goes from +1 to 0, then −1. (+1/0) lies 1.95 eV above the valence-band top and 3.86 eV below the conduction-band bottom. (0/−1) lies 2.26 eV above the valence-band top and 3.55 eV below the conduction-band bottom.", "Counting from the valence-band top, the study from r²SCAN's energies, in HSE06's gap of 4.7 eV, has (+1/0) unsettled at 1.13 eV; (0/−1) at 1.78 eV. That puts (0/−1) 2.87 eV below HSE06's conduction-band bottom. That study's energy at a charge of 0 isn't plain r²SCAN's, whose self-interaction tends to spread a carrier. The trapped hole's energy is taken from its orbital, as calculated in the same structure without that carrier.", "At a charge of −1, it has 4 O at 1.97 to 2.23 Å, where Te had 4 O at 1.88 to 2.13 Å. At a charge of 0, with one unpaired electron and 37% of the atoms' spin on one Sb, it has 4 O at 1.91 to 2.13 Å, where Te had 4 O at 1.88 to 2.13 Å. At a charge of +1, it has 4 O at 1.88 to 2.01 Å, where Te had 4 O at 1.88 to 2.13 Å.", "At a charge of +1, DD-RSH-CAM leaves a force of 2.0 eV/Å, net of any in the perfect cell, on an atom, so that state might gain up to some tenths of an eV by relaxing. With self-interaction taken out, the study in r²SCAN traps a hole 1.78 eV from the valence-band top, at a charge of 0. Methods can differ by half an eV or more on such a carrier, even on one structure."]}, "run_times": {"this_property": ["Our DFT code, r²SCAN DFPT permittivity and Born charges with their ground state (48 atoms, 3×3×3 k-mesh, further k-points of its own for the field's response): 49 s on 16 vCPUs (AMD EPYC).", "Our DFT code, RPA@r²SCAN dielectric matrix at one q-point with its ground state (48 atoms, 1 k-point, 2,975 empty bands, 100 eV screening cutoff): 3.3 min on 16 vCPUs (Intel Xeon).", "Our DFT code, DD-RSH-CAM single point (48 atoms, 2×2×2 k-mesh): 4.8 min on 16 vCPUs (Intel Xeon).", "Our DFT code, r²SCAN single point (48 atoms, 3×3×3 k-mesh): 22 s on 4 vCPUs (Intel Xeon).", "Our DFT code, HSE06 single point (48 atoms, 2×2×2 k-mesh): 2.0 min on 16 vCPUs (Intel Xeon).", "Our DFT code, r²SCAN single point with band energies (48 atoms, 3×3×3 k-mesh, bands at 4 k-points): 21 s on 16 vCPUs (AMD EPYC).", "Our DFT code, r²SCAN DFPT Γ-point phonons, permittivity and Born charges with their ground state (48 atoms, 3×3×3 k-mesh, further k-points of its own for the field's response): 3.2 min on 16 vCPUs (AMD EPYC).", "pydefect, finite-size charge corrections, 16 runs: 2 to 3 s each on 4 vCPUs (AMD EPYC), summing to 44 s.", "Its runs, timed or not, include those on the perfect crystal, and the semilocal search for the defect's structures."]}}